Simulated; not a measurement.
{"formula": "Y5Pd2Sb", "space_group": "I4/mcm", "property": "relaxed structure and formation energy", "method": {"name": "r²SCAN", "program": "dft", "known_error": "On alloys and other crystals with few anions or none in our tests, it missed measured formation enthalpies by 0.05 eV per atom and volumes by 1.5% on average. Its competing phases and elements may have used any of our builds. Put on one zero, their energies agreed within 0.13 meV per atom in nine of ten, but about one magnetic run in fifty ended in another state."}, "notes": ["A learned potential took the relaxation's first steps, and DFT finished it. No distortion of lower symmetry was looked for, except any that an order of spins or orbitals brings, so the crystal may be unstable against one.", "The values with spin–orbit coupling rest on a further run, with no atom moved. All the others leave it out.", "The hull is built from a list of measured and predicted phases of these elements, in the same method. Most of those were relaxed by a learned potential and then loosely by DFT, which in a few left the potential's cell as it was.", "In our tests the cohesive energies of 22 transition metals missed by 0.4 eV per atom on average, and a compound carries its elements' errors in proportion.", "The states at the Fermi level are averaged over about 0.1 eV.", "A label such as Y1 counts that element's sites, in the structure's order.", "The formation energy is relative to hcp Y (ferromagnetic in r²SCAN, unlike the real metal; the moments lower that metal by about 40 meV per Y atom), fcc Pd (ferromagnetic in r²SCAN, unlike the real metal; the moments lower that metal by about 10 meV per Pd atom) and rhombohedral Sb.", "Our list of phases has no other structure of this formula, so none was compared.", "The relaxed crystal is itself among the listed phases, one from the Materials Project."], "structure": {"cell": {"a": 7.767, "c": 13.651}, "sites": [["Y", "4c", 0, 0, 0], ["Y", "16l", 0.1558, 0.6558, 0.1425], ["Pd", "8h", 0.3635, 0.8635, 0], ["Sb", "4a", 0, 0, 0.25]], "relaxed_in": "r²SCAN", "before_relaxation": {"source": "a calculated one from the Materials Project", "space_group": "I4/mcm", "cell": {"a": 7.751, "c": 13.728}, "sites": [["Y", "4c", 0, 0, 0], ["Y", "16l", 0.156, 0.656, 0.1426], ["Pd", "8h", 0.3636, 0.8636, 0], ["Sb", "4a", 0, 0, 0.25]]}}, "values": {"formation_energy_eV_per_atom": -0.831, "energy_above_hull_meV_per_atom": 4, "cohesive_energy_eV_per_atom": 4.75, "band_gap_eV": 0.0, "states_at_fermi_level_per_eV_per_atom": 0.63, "unenhanced_sommerfeld_coefficient_mJ_per_K2_per_mol_of_atoms": 1.48, "density_g_per_cm3": 6.29, "volume_Å3_per_atom": 25.73, "magnetic_order": "none", "formation_energy_with_spin_orbit_eV_per_atom": -0.83, "band_gap_with_spin_orbit_eV": 0.0, "states_at_fermi_level_with_spin_orbit_per_eV_per_atom": 0.63, "dimensions_of_bonding": 3, "is_polar": false, "nearest_neighbours_Å": {"Y–Pd": 2.99, "Y–Sb": 3.28}, "neighbours": {"Y1": "4 Pd at 3.02 Å, 2 Sb at 3.41 Å and 8 Y at 3.52 Å", "Y2": "3 Pd (2 at 2.99 and 1 at 3.00 Å), 2 Sb at 3.28 Å and 7 Y at 3.42 to 3.89 Å", "Pd": "8 Y (4 at 2.99, 2 at 3.00 and 2 at 3.02 Å) and 1 Pd at 3.00 Å", "Sb": "10 Y (8 at 3.28 and 2 at 3.41 Å)"}, "lowest_mixture_of_other_formulas": [{"formula": "Y5PdSb2", "space_group": "Pnma", "share_of_atoms": 0.5, "formation_energy_eV_per_atom": -0.968, "structure_is_by_analogy": true}, {"formula": "YPd", "space_group": "Cmcm", "share_of_atoms": 0.25, "formation_energy_eV_per_atom": -0.921, "structure_is_from": "the Materials Project"}, {"formula": "Y3Pd", "space_group": "Pnma", "share_of_atoms": 0.25, "formation_energy_eV_per_atom": -0.481, "structure_is_from": "the Materials Project"}], "energy_above_that_mixture_meV_per_atom": 4}, "notes_on_the_results": {"notes": ["No lower state came from starting with parallel or opposed spins."]}, "run_times": {"relaxation_and_ground_state": ["The learned potential PET-MAD, first guess at the structure, which DFT may not use (16 atoms): 14 s on 4 vCPUs (AMD EPYC).", "r²SCAN single point, 7 runs (16 atoms): from 15 s (75 k-points, light settings) to 35 s (75 k-points, spin-polarised, light settings) on 4 vCPUs, summing to 2.9 min.", "r²SCAN single point, 5 runs: from 12 s (16 atoms, 245 k-points) to 52 s (32 atoms, 64 k-points, spin-polarised, light settings) on 16 vCPUs (AMD EPYC), summing to 1.9 min.", "r²SCAN relaxation (16 atoms, 5×5×5 k-mesh, 6 steps): 15 s on 16 vCPUs (AMD EPYC).", "r²SCAN single point with band energies (16 atoms, 5×5×5 k-mesh, bands at 70 k-points): 18 s on 16 vCPUs (AMD EPYC).", "r²SCAN single point with density of states (16 atoms, 75 k-points, 600-point k-mesh for the density of states): 13 s on 16 vCPUs (AMD EPYC).", "r²SCAN+SOC single point with density of states (16 atoms, 75 k-points, 600-point k-mesh for the density of states): 52 s on 16 vCPUs (AMD EPYC).", "Together these used 69 vCPU-minutes."]}}